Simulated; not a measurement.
{"formula": "Hf2ZrRh4Si4", "space_group": "Immm", "property": "relaxed structure and formation energy", "method": {"name": "r²SCAN", "program": "dft", "known_error": "On alloys and other crystals with few anions or none in our tests, it missed measured formation enthalpies by 0.05 eV per atom and volumes by 1.5% on average. Its competing phases and elements may have used any of our builds. Put on one zero, their energies agreed within 0.13 meV per atom in nine of ten, but about one magnetic run in fifty ended in another state."}, "notes": ["A learned potential took the relaxation's first steps, and DFT finished it. No distortion of lower symmetry was looked for, except any that an order of spins or orbitals brings, so the crystal may be unstable against one.", "The values with spin–orbit coupling rest on a further run, with no atom moved. All the others leave it out.", "The hull is built from a list of measured and predicted phases of these elements, in the same method. Most of those were relaxed by a learned potential and then loosely by DFT, which in a few left the potential's cell as it was.", "In our tests the cohesive energies of 22 transition metals missed by 0.4 eV per atom on average, and a compound carries its elements' errors in proportion.", "The states at the Fermi level are averaged over about 0.1 eV.", "A label such as Si1 counts that element's sites, in the structure's order.", "The formation energy is relative to hcp Hf, ω-Zr (lower in r²SCAN than its usual form), fcc Rh and diamond Si.", "Our list of phases has no other structure of this formula, so none was compared."], "structure": {"cell": {"a": 3.835, "b": 6.831, "c": 12.967}, "sites": [["Hf", "4i", 0, 0, 0.3772], ["Zr", "2b", 0, 0.5, 0.5], ["Rh", "8l", 0, 0.2028, 0.1728], ["Si", "4g", 0, 0.3122, 0], ["Si", "4j", 0.5, 0, 0.2188]], "relaxed_in": "r²SCAN", "before_relaxation": {"source": "a guess, made by putting other elements into another crystal's structure, and relaxing or resizing it with learned potentials", "space_group": "Immm", "cell": {"a": 3.85, "b": 6.783, "c": 12.961}, "sites": [["Hf", "4i", 0, 0, 0.374], ["Zr", "2b", 0, 0.5, 0.5], ["Rh", "8l", 0, 0.2045, 0.1732], ["Si", "4g", 0, 0.3148, 0], ["Si", "4j", 0.5, 0, 0.2163]]}}, "values": {"formation_energy_eV_per_atom": -1.08, "energy_above_hull_meV_per_atom": 9, "cohesive_energy_eV_per_atom": 6.43, "band_gap_eV": 0.0, "states_at_fermi_level_per_eV_per_atom": 0.48, "unenhanced_sommerfeld_coefficient_mJ_per_K2_per_mol_of_atoms": 1.12, "density_g_per_cm3": 9.5, "volume_Å3_per_atom": 15.44, "magnetic_order": "none", "formation_energy_with_spin_orbit_eV_per_atom": -1.08, "band_gap_with_spin_orbit_eV": 0.0, "states_at_fermi_level_with_spin_orbit_per_eV_per_atom": 0.47, "dimensions_of_bonding": 3, "is_polar": false, "nearest_neighbours_Å": {"Rh–Si": 2.36, "Hf–Si": 2.8, "Zr–Si": 2.84}, "neighbours": {"Hf": "6 Si (4 at 2.80 and 2 at 2.81 Å), 6 Rh (4 at 2.87 and 2 at 2.99 Å), 1 Hf at 3.18 Å and 2 Zr at 3.77 Å [2 more Si at 3.63 Å]", "Zr": "6 Si (2 at 2.84 and 4 at 2.87 Å), 8 Rh at 3.26 Å and 4 Hf at 3.77 Å", "Rh": "4 Si (1 at 2.36, 2 at 2.44 and 1 at 2.47 Å), 3 Rh (1 at 2.77 and 2 at 2.85 Å), 3 Hf (2 at 2.87 and 1 at 2.99 Å) and 2 Zr at 3.26 Å", "Si1": "2 Rh at 2.36 Å, 1 Si at 2.57 Å, 4 Hf at 2.80 Å and 2 Zr at 2.87 Å", "Si2": "6 Rh (4 at 2.44 and 2 at 2.47 Å), 2 Hf at 2.81 Å and 1 Zr at 2.84 Å"}, "shortest_distances_of_other_pairs_Å": {"Zr–Zr": 3.84}, "lowest_mixture_of_other_formulas": [{"formula": "HfRhSi", "space_group": "Pnma", "share_of_atoms": 0.545, "formation_energy_eV_per_atom": -1.12, "structure_is_from": "the Materials Project"}, {"formula": "ZrRh2Si2", "space_group": "I4/mmm", "share_of_atoms": 0.455, "formation_energy_eV_per_atom": -1.053, "structure_is_by_analogy": true}], "energy_above_that_mixture_meV_per_atom": 9}, "notes_on_the_results": {"notes": ["The relaxed crystal is itself among the listed phases, one built by analogy with a form of Hf₂ZrNi₄Si₄.", "No lower state came from starting with parallel or opposed spins."]}, "run_times": {"relaxation_and_ground_state": ["The learned potential PET-MAD, first guess at the structure, which DFT may not use (11 atoms): 12 s on 4 vCPUs (AMD EPYC).", "r²SCAN single point, 8 runs (11 atoms): from 12 s (192 k-points, light settings) to 22 s (540 k-points) on 4 vCPUs (AMD EPYC), summing to 2.4 min.", "r²SCAN single point, 4 runs (22 atoms, spin-polarised, light settings): from 16 s (96 k-points) to 26 s (120 k-points) on 16 vCPUs (AMD EPYC), summing to 87 s.", "r²SCAN relaxation (11 atoms, 240 k-points, 6 steps): 13 s on 16 vCPUs (AMD EPYC).", "r²SCAN single point with band energies (11 atoms, 240 k-points, bands at 210 k-points): 15 s on 16 vCPUs (AMD EPYC).", "r²SCAN single point with density of states (11 atoms, 135 k-points, 1,080-point k-mesh for the density of states): 19 s on 16 vCPUs (AMD EPYC).", "r²SCAN+SOC single point with density of states (11 atoms, 135 k-points, 1,080-point k-mesh for the density of states): 37 s on 16 vCPUs (AMD EPYC).", "Together these used 56 vCPU-minutes."]}}